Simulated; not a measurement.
{"formula": "MgPt2In4", "space_group": "R-3m", "property": "relaxed structure and formation energy", "method": {"name": "r²SCAN", "program": "our DFT code", "known_error": "On alloys and other crystals with few anions or none in our tests, it missed measured formation enthalpies by 0.05 eV per atom and volumes by 1.5% on average. Its competing phases and elements may have used any of our builds. Put on one zero, their energies agreed within 0.13 meV per atom in nine of ten, but about one magnetic run in fifty ended in another state."}, "notes": ["A learned potential took the relaxation's first steps, and DFT finished it. No distortion of lower symmetry was looked for, except any that an order of spins or orbitals brings, so the crystal may be unstable against one.", "The values with spin–orbit coupling rest on a further run, with no atom moved. All the others leave it out. In our tests on six compounds, our DFT code and VASP differed by 0.01 eV per atom on average in the coupling's effect on the formation energy.", "The hull is built from a list of measured and predicted phases of these elements, in the same method. Most of those were relaxed by a learned potential and then loosely by DFT, which in a few left the potential's cell as it was.", "In our tests the cohesive energies of 22 transition metals missed by 0.4 eV per atom on average, and a compound carries its elements' errors in proportion.", "The states at the Fermi level are averaged over about 0.1 eV.", "A label such as In1 counts that element's sites, in the structure's order.", "The formation energy is relative to hcp Mg, fcc Pt and tetragonal In.", "Our list of phases has no other structure of this formula, so none was compared."], "structure": {"cell": {"a": 4.493, "c": 27.46}, "sites": [["Mg", "3a", 0, 0, 0], ["Pt", "6c", 0, 0, 0.0972], ["In", "6c", 0, 0, 0.1995], ["In", "6c", 0, 0, 0.3981]], "relaxed_in": "r²SCAN", "before_relaxation": {"source": "a calculated one from the Alexandria database", "space_group": "R-3m", "cell": {"a": 4.514, "c": 27.767}, "sites": [["Mg", "3a", 0, 0, 0], ["Pt", "6c", 0, 0, 0.0971], ["In", "6c", 0, 0, 0.1998], ["In", "6c", 0, 0, 0.3959]]}}, "values": {"formation_energy_eV_per_atom": -0.518, "energy_above_hull_meV_per_atom": 61, "cohesive_energy_eV_per_atom": 3.76, "band_gap_eV": 0.0, "states_at_fermi_level_per_eV_per_atom": 0.39, "unenhanced_sommerfeld_coefficient_mJ_per_K2_per_mol_of_atoms": 0.93, "density_g_per_cm3": 9.07, "volume_Å3_per_atom": 22.86, "magnetic_order": "none", "formation_energy_with_spin_orbit_eV_per_atom": -0.503, "band_gap_with_spin_orbit_eV": 0.0, "states_at_fermi_level_with_spin_orbit_per_eV_per_atom": 0.39, "dimensions_of_bonding": 3, "is_polar": false, "nearest_neighbours_Å": {"Mg–Pt": 2.67, "Pt–In": 2.74}, "neighbours": {"Mg": "2 Pt at 2.67 Å (180° apart) and 6 In at 3.14 Å", "Pt": "1 Mg at 2.67 Å and 7 In (3 at 2.74, 3 at 2.78 and 1 at 2.81 Å)", "In1": "4 Pt (3 at 2.78 and 1 at 2.81 Å) and 6 In (3 at 3.16 and 3 at 3.21 Å)", "In2": "3 Pt at 2.74 Å, 3 Mg at 3.14 Å and 3 In at 3.21 Å"}, "lowest_mixture_of_other_formulas": [{"formula": "PtIn2", "space_group": "Fm-3m", "share_of_atoms": 0.52, "formation_energy_eV_per_atom": -0.608, "structure_is_from": "the Materials Project"}, {"formula": "Mg7Pt4In5", "space_group": "P-6m2", "share_of_atoms": 0.327, "formation_energy_eV_per_atom": -0.631, "structure_is_from": "our own calculations"}, {"formula": "PtIn4", "space_group": "R-3m", "share_of_atoms": 0.153, "formation_energy_eV_per_atom": -0.373, "structure_is_from": "our own calculations"}], "energy_above_that_mixture_meV_per_atom": 61}, "notes_on_the_results": {"notes": ["No lower state came from starting with parallel or opposed spins."]}, "run_times": {"relaxation_and_ground_state": ["The learned potential PET-MAD, first guess at the structure, which DFT may not use (7 atoms): 13 s on 4 vCPUs (Intel Xeon).", "Our DFT code, r²SCAN single point, 8 runs: from 7 s (7 atoms, 256 k-points, light settings) to 17 s (14 atoms, 128 k-points, spin-polarised, light settings) on 4 vCPUs, summing to 99 s.", "Our DFT code, r²SCAN single point, 2 runs (14 atoms, 128 k-points, spin-polarised, light settings): 12 s each on 16 vCPUs (AMD EPYC).", "Our DFT code, r²SCAN relaxation, 2 runs (7 atoms, 5 steps): 9 s (338 k-points) and 9 s (722 k-points) on 16 vCPUs (AMD EPYC).", "Our DFT code, r²SCAN single point with band energies (7 atoms, 338 k-points, bands at 156 k-points): 30 s on 4 vCPUs (AMD EPYC).", "Our DFT code, r²SCAN single point with density of states (7 atoms, 196 k-points, 1,568-point k-mesh for the density of states): 13 s on 4 vCPUs (AMD EPYC).", "Our DFT code, r²SCAN+SOC single point with density of states (7 atoms, 196 k-points, 1,568-point k-mesh for the density of states): 20 s on 16 vCPUs (AMD EPYC).", "Together these used 27 vCPU-minutes."]}}